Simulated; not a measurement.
{"formula": "C3H4N6O2", "space_group": "P2_1/c", "property": "Bader charges", "method": {"name": "r²SCAN+rVV10, with Bader's analysis of the density", "program": "our DFT code", "known_error": "In our tests on over 100 crystals, our DFT code's and VASP's mean charges of an element differed by 0.01 e in the median, and by about 0.3 e at most, in perchlorates, where our DFT code's match a calculation with all the electrons."}, "notes": ["Sites are numbered by element in the order of the structure's list, and are given only where an element's atoms differ by 0.05 e or more.", "A Bader charge is not an oxidation state: in a salt it's usually smaller, and in an alloy it also counts how the atoms share the space.", "Our own script averages the atoms' charges, and gives any maximum of the density on a bond between two like atoms of a non-metal or metalloid to those atoms.", "The remaining notes are on the crystal's structure and ground state.", "In a crystal of molecules, the gap in r²SCAN+rVV10 was typically 35 to 45% narrower than by G₀W₀ in our tests."], "values": {"mean_charges_e": {"C": 0.76, "H": 0.12, "O": -0.49, "N": -0.3}, "charges_of_unlike_sites_e": {"C1": 1.62, "C2": 0.34, "C3": 0.31, "N1": -0.86, "N2": -0.06, "N3": 0.73, "N4": -0.8, "N5": -0.69, "N6": -0.1}, "mean_basin_volumes_Å3": {"C": 7.1, "H": 5.9, "O": 15.6, "N": 10.8}}, "structure": {"cell": {"a": 6.085, "b": 8.734, "c": 10.895, "beta": 98.51}, "sites": [["C", "4e", 0.0111, 0.1671, 0.4254], ["C", "4e", 0.3103, 0.6826, 0.5754], ["C", "4e", 0.3586, 0.687, 0.1728], ["H", "4e", 0.3182, 0.5697, 0.6177], ["H", "4e", 0.4193, 0.6881, 0.5048], ["H", "4e", 0.4193, 0.7299, 0.2652], ["H", "4e", 0.4757, 0.6036, 0.1453], ["O", "4e", 0.076, 0.575, 0.7857], ["O", "4e", 0.2606, 0.0514, 0.8169], ["N", "4e", 0.0818, 0.717, 0.5217], ["N", "4e", 0.0662, 0.1611, 0.0695], ["N", "4e", 0.1061, 0.013, 0.7376], ["N", "4e", 0.1393, 0.6126, 0.1705], ["N", "4e", 0.2154, 0.1441, 0.4809], ["N", "4e", 0.2428, 0.2555, 0.5704]], "relaxed_in": "r²SCAN+rVV10", "starting_structure": "a measured one from the Crystallography Open Database"}, "ground_state": {"method": "r²SCAN+rVV10", "program": "our DFT code", "energy_above_hull_meV_per_atom": 554, "magnetic_order": "none"}, "notes_on_the_results": {"notes": ["The remaining notes are on the crystal's structure and ground state.", "Its volume ends 7% smaller and its cell's c ends 6% shorter than in the measured structure from which it began. The calculation leaves out thermal and zero-point expansion."]}, "run_times": {"this_property": ["Our DFT code, r²SCAN+rVV10 single point with Bader charges (60 atoms, 72 k-points): 38 s on 16 vCPUs (Intel Xeon)."]}}